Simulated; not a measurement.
{"formula": "TlBi2Br7", "space_group": "P-1", "property": "electric field gradients and quadrupole couplings", "method": {"name": "r²SCAN+rVV10", "program": "dft", "known_error": "In our tests on 74 crystals, 83 quadrupole couplings of various elements lay typically 10% from the measured ones, and within 25% four times in five, though small ones can be far off."}, "notes": ["The gradients are for atoms at rest. Vzz is the tensor's principal value of largest size. A coupling is the size of eQVzz/h, for the isotope's tabulated quadrupole moment Q (Stone, IAEA, INDC(NDS)-0833, 2021, and for Bi arXiv:2503.19488). A site's number counts its element's sites in the structure's order. The gradients are calculated with harder PAW data than usual, which can change the gradients at elements other than Bi by about a tenth.", "Spin–orbit coupling is left out, which can move the gradients at and beside Tl and Bi. In our tests it moved some heavy elements' by next to nothing, and Bi's in Bi₂Se₃ by over half.", "The remaining notes are on the crystal's structure and ground state.", "Without spin–orbit coupling, the gap in r²SCAN+rVV10 of a compound of Pb, Bi or Po can be far wider than the real one, as it is in PbTe and Bi₂Te₃.", "With spin–orbit coupling a gap in r²SCAN+rVV10 is usually too narrow, so it needn't be nearer the real one than the gap without."], "caution": "Some of these results are doubtful; see the notes after them.", "values": {"sites": {"Tl": {"Vzz_1e21_V_per_m2": 2.78, "asymmetry": 0.81}, "Bi1": {"Vzz_1e21_V_per_m2": -15.5, "asymmetry": 0.27, "Vzz_axis": "at 21° to its shortest bond (to Br)", "isotope": "209Bi", "quadrupole_coupling_size_MHz": 158, "highest_NQR_line_MHz": 26.2}, "Bi2": {"Vzz_1e21_V_per_m2": 9.37, "asymmetry": 0.64, "Vzz_axis": "at 51° to its shortest bond (to Br)", "isotope": "209Bi", "quadrupole_coupling_size_MHz": 95.6, "highest_NQR_line_MHz": 15.4}, "Br1": {"Vzz_1e21_V_per_m2": 29.3, "asymmetry": 0.42, "isotope": "79Br", "quadrupole_coupling_size_MHz": 219, "highest_NQR_line_MHz": 113}, "Br2": {"Vzz_1e21_V_per_m2": 22.5, "asymmetry": 0.71, "isotope": "79Br", "quadrupole_coupling_size_MHz": 168, "highest_NQR_line_MHz": 90.8}, "Br3": {"Vzz_1e21_V_per_m2": -17.2, "asymmetry": 1.0, "isotope": "79Br", "quadrupole_coupling_size_MHz": 129, "highest_NQR_line_MHz": 74.2}, "Br4": {"Vzz_1e21_V_per_m2": 25.3, "asymmetry": 0.96, "isotope": "79Br", "quadrupole_coupling_size_MHz": 189, "highest_NQR_line_MHz": 108}, "Br5": {"Vzz_1e21_V_per_m2": 23.2, "asymmetry": 0.51, "isotope": "79Br", "quadrupole_coupling_size_MHz": 173, "highest_NQR_line_MHz": 90.2}, "Br6": {"Vzz_1e21_V_per_m2": -20.8, "asymmetry": 0.76, "isotope": "79Br", "quadrupole_coupling_size_MHz": 155, "highest_NQR_line_MHz": 84.7}, "Br7": {"Vzz_1e21_V_per_m2": 31.2, "asymmetry": 0.08, "isotope": "79Br", "quadrupole_coupling_size_MHz": 233, "highest_NQR_line_MHz": 117}}}, "structure": {"cell": {"a": 7.287, "b": 9.055, "c": 11.273, "alpha": 75.43, "beta": 72.51, "gamma": 73.86}, "sites": [["Tl", "2i", 0.0618, 0.1585, 0.1186], ["Bi", "2i", 0.3201, 0.633, 0.1568], ["Bi", "2i", 0.4342, 0.2555, 0.5231], ["Br", "2i", 0.0811, 0.2451, 0.804], ["Br", "2i", 0.1921, 0.346, 0.3545], ["Br", "2i", 0.2552, 0.482, 0.9843], ["Br", "2i", 0.2839, 0.9546, 0.6164], ["Br", "2i", 0.3323, 0.5476, 0.6458], ["Br", "2i", 0.2962, 0.8569, 0.3104], ["Br", "2i", 0.357, 0.8763, 0.9578]], "relaxed_in": "r²SCAN+rVV10", "starting_structure": "a guess, made by putting other elements into another crystal's structure, and relaxing or resizing it with learned potentials"}, "ground_state": {"method": "r²SCAN+rVV10", "program": "dft", "energy_above_hull_meV_per_atom": 16, "magnetic_order": "none"}, "notes_on_the_results": {"notes": ["By Löwdin's projections, Bi1's p orbital along the axis of Vzz holds 0.70 electrons, and the two across it 0.66 each on average; Bi2's p orbital along the axis of Vzz holds 0.66 electrons, and the two across it 0.68 each on average. These counts move charge from anions to cations, so they compare only between sites with like neighbours, and to about 0.03 electron. In our tests an imbalance of under 0.2 electron followed the gradient poorly.", "Where the asymmetry is near 1, Vzz's sign and axis say little.", "The remaining notes are on the crystal's structure and ground state.", "The crystal's relaxation moved far from the starting structure."]}, "run_times": {"this_property": ["r²SCAN+rVV10 single point with electric field gradients (20 atoms, 60 k-points, 800 eV cutoff): 81 s on 16 vCPUs (Intel Xeon).", "r²SCAN+rVV10 single point (20 atoms, 60 k-points): 33 s on 16 vCPUs (Intel Xeon).", "Together these used 30 vCPU-minutes."]}}